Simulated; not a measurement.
{"formula": "Ag4SnF10", "space_group": "I4/m", "property": "electric field gradients and quadrupole couplings", "method": {"name": "r²SCAN", "program": "dft", "known_error": "In our tests on 74 crystals, none a known magnet or with a U, 83 quadrupole couplings lay typically 10% from the measured ones, but small ones can be far off, and in four salts with nearly degenerate d orbitals Fe's Mössbauer splittings were mostly 1.6 to 3 times too large."}, "notes": ["The gradients are for atoms at rest. Vzz is the tensor's principal value of largest size. A site's number counts its element's sites in the structure's order.", "Spin–orbit coupling is left out, which can move the gradients at and beside Sn. In our tests it moved some heavy elements' by next to nothing, and Bi's in Bi₂Se₃ by over half.", "The gradients are those of the magnetic state, whose order, uneven filling of the orbitals or slight distortion can give a site a gradient or an asymmetry that the structure's symmetry forbids. Where it makes a site's atoms differ, the largest is given.", "The remaining notes are on the crystal's structure and ground state.", "Without a U, r²SCAN can turn an insulating oxide or halide with moments into a metal.", "r²SCAN can give a metal moments that are too large, or that the real one lacks, and can choose the wrong order."], "caution": "Some of these results are doubtful; see the notes after them.", "structure": {"cell": {"a": 8.589, "c": 5.395}, "sites": [["Ag", "8h", 0.1978, 0.4134, 0], ["Sn", "2a", 0, 0, 0], ["F", "4d", 0, 0.5, 0.25], ["F", "16i", 0.1147, 0.1645, 0.2258]], "relaxed_in": "r²SCAN", "starting_structure": "a calculated one from the Alexandria database"}, "values": {"sites": {"Ag": {"Vzz_1e21_V_per_m2": -10.9, "asymmetry": 0.34, "Vzz_axis": "at right angles to c"}, "Sn": {"Vzz_1e21_V_per_m2": -0.15, "asymmetry": 0.0}, "F1": {"Vzz_1e21_V_per_m2": -5.32, "asymmetry": 0.0}, "F2": {"Vzz_1e21_V_per_m2": 8.93, "asymmetry": 0.58}}}, "ground_state": {"method": "r²SCAN", "program": "dft", "energy_above_hull_meV_per_atom": 69, "magnetic_order": "ferromagnetic", "kind_of_order_is_decided_in_this_method": false}, "notes_on_the_results": {"notes": ["By Löwdin's projections, Ag's d orbitals hold 9.63 electrons, and dxy + dx²−y² − (dxz + dyz)/2 − dz² is −0.32, with z along the axis of Vzz. These counts move charge from anions to cations, so they compare only between sites with like neighbours, and to about 0.03 electron. A positive imbalance makes Vzz more positive, but uneven p orbitals, which aren't counted, often outweigh it.", "At Sn, F1 and F2, a coarser mesh of k-points may change the gradient by up to a quarter, or by 0.04 × 10²¹ V/m² where it is small.", "The remaining notes are on the crystal's structure and ground state.", "The magnetic order is undecided, since the lowest states are too close to rank with confidence.", "The ground state's Fermi level lies about 0.2 eV below a gap of about 1.6 eV, with 2 holes between them for every 15 atoms."]}, "run_times": {"this_property": ["r²SCAN single point with electric field gradients, 2 runs (15 atoms, spin-polarised): 34 s (500 k-points) and 59 s (1,215 k-points) on 16 vCPUs (AMD EPYC).", "r²SCAN single point (15 atoms, 500 k-points, spin-polarised): 34 s on 16 vCPUs (AMD EPYC).", "Together these used 34 vCPU-minutes."]}}